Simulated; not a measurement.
{"formula": "Mn2Sc2O7", "space_group": "Fd-3m", "property": "phonon spectrum", "method": {"name": "harmonic phonons by finite displacements in r²SCAN+U", "program": "The DFT code for the forces and phonopy 4.13 for the interpolation, with our own scripts for the force constants and sums", "known_error": "In our tests of r²SCAN on magnetic insulators, mostly with a U, the highest optical frequency at Γ, without any longitudinal shift, was typically 1% from the measured one and at worst 35% (17 crystals), and the entropy, which lacks the spins' part, up to 22% too low (4)."}, "notes": ["The force constants are from frozen waves at 3 distinct wavevectors, on a superlattice that is at least 13 Å across.", "The LO–TO splitting is from Born charges and ε∞ found by perturbation theory with PBEsol+U, on the crystal as relaxed in PBEsol+U, with a U of 3.9 eV on Mn, so the longitudinal modes and the highest frequency are less sure than the rest.", "The sums over the modes are given whether or not the crystal survives to each temperature, and leave out anharmonicity, thermal expansion and the spins' part.", "An instability between the calculated wavevectors could be missed, as could a weak one to a uniform strain.", "The Debye temperature is that of a Debye spectrum with the same mean frequency, and can lie far from the usual one, which rests on the sound waves.", "The dispersion's lines are in the reciprocal axes of the conventional cell, and run from Γ up to the wave that doubles the primitive cell. A point with * is interpolated, which is least sure for the lowest branches, and can make a real mode imaginary. At ζ = 0 the longitudinal modes have their shift for that direction.", "The remaining notes are on the crystal's structure and ground state.", "In our tests on oxides, the gap in r²SCAN with a U missed measured ones by 0.5 eV on average, and was about as often too wide as too narrow.", "r²SCAN+U can choose the wrong magnetic order, or give one to a crystal that really has none."], "values": {"has_imaginary_modes": false, "highest_frequency_cm-1": 817, "optical_frequencies_at_gamma_cm-1": [53, 53, 53, 148, 148, 148, 161, 161, 245, 245, 245, 248, 248, 248, 258, 258, 258, 267, 267, 293, 293, 293, 334, 334, 334, 346, 346, 346, 366, 370, 370, 370, 392, 392, 433, 433, 433, 445, 445, 445, 463, 520, 525, 525, 525, 526, 559, 559, 578, 578, 578, 622, 622, 622, 649, 649, 649, 698, 698, 698, 783, 783, 783], "frequencies_at_zone_boundary_cm-1": {"L": [50, 104, 104, 126, 126, 157, 157, 157, 157, 198, 202, 202, 210, 221, 224, 224, 232, 232, 257, 257, 287, 293, 303, 309, 309, 317, 329, 329, 340, 356, 370, 370, 388, 388, 394, 407, 422, 422, 444, 450, 450, 454, 455, 455, 497, 497, 504, 509, 509, 512, 589, 593, 593, 607, 607, 616, 649, 675, 675, 691, 691, 698, 728, 796, 796, 808], "X": [77, 77, 120, 120, 129, 129, 138, 138, 200, 200, 210, 210, 212, 212, 244, 244, 257, 257, 260, 260, 264, 264, 281, 281, 315, 315, 345, 345, 365, 365, 371, 371, 383, 383, 411, 411, 412, 412, 447, 447, 452, 452, 480, 480, 482, 482, 490, 490, 495, 495, 589, 589, 594, 594, 625, 625, 670, 670, 672, 672, 698, 698, 768, 768, 810, 810]}, "dispersion_cm-1": {"(ζ, 0, 0)": {"ζ = 0": [0, 0, 0, 53, 53, 53, 148, 148, 161, 161, 193, 245, 245, 247, 248, 248, 248, 258, 258, 258, 267, 267, 293, 293, 298, 334, 334, 334, 346, 346, 351, 366, 370, 370, 370, 392, 392, 433, 433, 445, 445, 445, 463, 470, 520, 525, 525, 526, 559, 559, 571, 578, 578, 578, 622, 622, 649, 649, 649, 698, 698, 698, 723, 783, 783, 783], "ζ = 1/2*": [66, 66, 86, 86, 90, 153, 158, 158, 161, 180, 196, 196, 201, 233, 233, 250, 252, 252, 258, 264, 268, 289, 293, 293, 296, 317, 345, 353, 353, 353, 362, 362, 366, 382, 382, 416, 424, 430, 430, 434, 445, 445, 456, 462, 501, 511, 511, 515, 515, 536, 582, 582, 593, 609, 609, 618, 656, 662, 662, 690, 699, 699, 738, 783, 797, 797], "ζ = 1": [77, 77, 120, 120, 129, 129, 138, 138, 200, 200, 210, 210, 212, 212, 244, 244, 257, 257, 260, 260, 264, 264, 281, 281, 315, 315, 345, 345, 365, 365, 371, 371, 383, 383, 411, 411, 412, 412, 447, 447, 452, 452, 480, 480, 482, 482, 490, 490, 495, 495, 589, 589, 594, 594, 625, 625, 670, 670, 672, 672, 698, 698, 768, 768, 810, 810]}, "(ζ, ζ, 0)": {"ζ = 0": [0, 0, 0, 53, 53, 53, 148, 148, 161, 161, 193, 245, 245, 247, 248, 248, 248, 258, 258, 258, 267, 267, 293, 293, 298, 334, 334, 334, 346, 346, 351, 366, 370, 370, 370, 392, 392, 433, 433, 445, 445, 445, 463, 470, 520, 525, 525, 526, 559, 559, 571, 578, 578, 578, 622, 622, 649, 649, 649, 698, 698, 698, 723, 783, 783, 783], "ζ = 1/2*": [68, 88, 104, 112, 122, 137, 159, 166, 181, 181, 187, 202, 204, 224, 231, 234, 240, 257, 258, 258, 270, 295, 296, 297, 309, 318, 328, 346, 353, 354, 370, 374, 376, 383, 395, 412, 416, 429, 434, 442, 448, 457, 463, 465, 484, 500, 507, 507, 510, 514, 573, 597, 599, 602, 612, 618, 654, 669, 677, 688, 696, 696, 735, 786, 797, 811], "ζ = 1": [77, 77, 120, 120, 129, 129, 138, 138, 200, 200, 210, 210, 212, 212, 244, 244, 257, 257, 260, 260, 264, 264, 281, 281, 315, 315, 345, 345, 365, 365, 371, 371, 383, 383, 411, 411, 412, 412, 447, 447, 452, 452, 480, 480, 482, 482, 490, 490, 495, 495, 589, 589, 594, 594, 625, 625, 670, 670, 672, 672, 698, 698, 768, 768, 810, 810]}, "(ζ, ζ, ζ)": {"ζ = 0": [0, 0, 0, 53, 53, 53, 148, 148, 161, 161, 193, 245, 245, 247, 248, 248, 248, 258, 258, 258, 267, 267, 293, 293, 298, 334, 334, 334, 346, 346, 351, 366, 370, 370, 370, 392, 392, 433, 433, 445, 445, 445, 463, 470, 520, 525, 525, 526, 559, 559, 571, 578, 578, 578, 622, 622, 649, 649, 649, 698, 698, 698, 723, 783, 783, 783], "ζ = 1/4*": [51, 76, 76, 86, 86, 133, 150, 150, 166, 166, 210, 214, 215, 215, 239, 239, 248, 248, 261, 261, 262, 295, 303, 305, 305, 317, 334, 334, 348, 360, 360, 364, 369, 369, 371, 413, 413, 440, 440, 442, 447, 447, 448, 460, 511, 518, 518, 518, 525, 525, 573, 594, 594, 604, 610, 610, 649, 662, 662, 696, 696, 698, 726, 789, 789, 795], "ζ = 1/2": [50, 104, 104, 126, 126, 157, 157, 157, 157, 198, 202, 202, 210, 221, 224, 224, 232, 232, 257, 257, 287, 293, 303, 309, 309, 317, 329, 329, 340, 356, 370, 370, 388, 388, 394, 407, 422, 422, 444, 450, 450, 454, 455, 455, 497, 497, 504, 509, 509, 512, 589, 593, 593, 607, 607, 616, 649, 675, 675, 691, 691, 698, 728, 796, 796, 808]}}, "density_of_states": {"bin_width_cm-1": 50, "percent_of_modes": [0, 4, 6, 7, 10, 9, 7, 10, 9, 8, 5, 5, 4, 9, 1, 3, 2]}, "mean_frequency_cm-1": 401, "mean_frequency_by_element_cm-1": {"Mn": 352, "Sc": 212, "O": 469}, "debye_temperature_of_the_mean_frequency_K": 769, "widest_gap_cm-1": 24, "branch_groups": [{"branches": 50, "range_cm-1": [0, 559], "kinetic_energy_percent": {"O": 55, "Sc": 23, "Mn": 21}}, {"branches": 6, "range_cm-1": [567, 628], "kinetic_energy_percent": {"O": 81, "Mn": 15}}, {"branches": 6, "range_cm-1": [649, 699], "kinetic_energy_percent": {"O": 97}}, {"branches": 4, "range_cm-1": [723, 817], "kinetic_energy_percent": {"O": 92}}], "zero_point_energy_meV_per_atom": 74.6, "vibrational_free_energy_meV_per_atom": {"50 K": 74, "100 K": 74, "200 K": 67, "298 K": 54, "600 K": -21, "1000 K": -176}, "vibrational_entropy_J_per_K_mol_atoms": {"50 K": 0.7, "100 K": 3.2, "200 K": 9.8, "298 K": 16.2, "600 K": 30.7, "1000 K": 42.7}, "isochoric_heat_capacity_J_per_K_mol_atoms": {"50 K": 1.7, "100 K": 5.9, "200 K": 13.6, "298 K": 18.1, "600 K": 22.8, "1000 K": 24.1}, "isochoric_specific_heat_at_298_K_J_per_g_K": 0.638, "mean_on_site_force_constant_N_per_m": {"Mn": 478, "Sc": 165, "O": 238}, "rms_displacement_along_one_axis_at_298_K_Å": {"Mn": 0.05, "Sc": 0.098, "O": 0.07}, "rms_displacement_along_one_axis_at_0_K_Å": {"Mn": 0.033, "Sc": 0.05, "O": 0.052}}, "structure": {"origin_choice": 2, "cell": {"a": 9.59}, "sites": [["Mn", "16c", 0, 0, 0], ["Sc", "16d", 0.5, 0.5, 0.5], ["O", "8b", 0.375, 0.375, 0.375], ["O", "48f", 0.3351, 0.125, 0.125]], "relaxed_in": "r²SCAN+U (U = 1.7 eV on Mn)", "starting_structure": "a calculated one from the Materials Project"}, "ground_state": {"method": "r²SCAN+U", "program": "dft", "energy_above_hull_meV_per_atom": 0, "magnetic_order": "ferromagnetic"}, "notes_on_the_results": {"notes": ["The optical frequencies at Γ are without the shift of the longitudinal modes, which takes none above the highest.", "The zone's boundary is listed only where a wave doubles the cell. The softest mode there has 99% of its kinetic energy on Sc, and moves the atoms mostly across the wavevector. Sc moves furthest.", "The forces are those of its calculated ferromagnetic order at 0 K."]}, "run_times": {"this_property": ["r²SCAN+U single point (22 atoms, 128 k-points, spin-polarised): 23 s on 4 vCPUs (AMD EPYC).", "r²SCAN+U single point, 19 runs (spin-polarised): from 35 s (22 atoms, 128 k-points) to 2.1 min (44 atoms, 64 k-points) on 16 vCPUs (AMD EPYC), summing to 25 min.", "PBEsol+U single point, 2 runs (22 atoms, spin-polarised): 14 s (4×4×4 k-mesh) and 18 s (6×6×6 k-mesh) on 4 vCPUs (AMD EPYC).", "PBEsol+U relaxation (22 atoms, 4×4×4 k-mesh, spin-polarised, 5 steps): 21 s on 4 vCPUs (AMD EPYC).", "PBEsol+U single point with band energies, 2 runs (22 atoms, 6×6×6 k-mesh, spin-polarised): 21 s (bands at 5 k-points) and 26 s (bands at 20 k-points) on 4 vCPUs (AMD EPYC).", "PBEsol+U DFPT permittivity and Born charges with their ground state (22 atoms, 5×5×5 k-mesh, 6×6×6 k-mesh for the field's response in a reduced basis, spin-polarised): 2.0 min on 16 vCPUs (AMD EPYC).", "phonopy, phonon spectrum and thermal properties from given force constants (22 atoms): 10 s on 4 vCPUs (Intel Xeon).", "phonopy, phonon density of states from given force constants (22 atoms): 4 s on 4 vCPUs (Intel Xeon).", "phonopy, phonon dispersion from given force constants (22 atoms): 2 s on 4 vCPUs (Intel Xeon).", "Together these used 7.4 vCPU-hours."]}}